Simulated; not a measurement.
{"formula": "Ac4CuO7", "space_group": "C2/m", "property": "effective masses", "method": {"name": "r²SCAN without spin–orbit coupling or phonons, as the bare bands' conductivity masses, averaged over each edge's carriers at 300 K", "program": "The DFT code and BoltzTraP2 26.3.1", "known_error": "We have no test on magnets, whose masses depend strongly on the functional."}, "notes": ["A carrier's mass is the harmonic mean over directions.", "The distance to the next band is the least at one k-point, among the states within 0.1 eV of the edge.", "The masses are averaged over magnetic domains.", "The moments are held in their order, which a real crystal may have lost at 300 K. Another order, even of nearly the same energy, can halve or double a heavy mass.", "Values are capped at 50 mₑ. A heavier mass is only rough, and the interpolation's noise can make it far too light.", "The remaining notes are on the crystal's structure and ground state.", "r²SCAN can choose the wrong magnetic order, or give one to a crystal that really has none."], "caution": "Some of these results are doubtful; see the notes after them.", "values": {"electron_mass_mₑ": 1.2, "electron_masses_by_direction_mₑ": {"along b": 0.44, "along a": 4.6, "normal to the ab plane": "over 50"}, "electron_density_of_states_mass_mₑ": 3.7, "effective_density_of_conduction_states_at_300_K_per_cm3": 1.8e+20, "distance_to_the_next_conduction_band_of_its_spin_eV": 2.19, "hole_mass_mₑ": 0.67, "hole_masses_by_direction_mₑ": {"along b": 0.24, "at 3° from a": 4.1, "at 3° from the normal to the ab plane": "over 50"}, "hole_density_of_states_mass_mₑ": 2.4, "effective_density_of_valence_states_at_300_K_per_cm3": 9.3e+19, "distance_to_the_next_valence_band_of_its_spin_eV": 0.7}, "structure": {"cell": {"a": 13.856, "b": 4.175, "c": 9.493, "beta": 132.86}, "sites": [["Cu", "2a", 0, 0, 0], ["Ac", "4i", 0.2577, 0, 0.8513], ["Ac", "4i", 0.418, 0, 0.6209], ["O", "2b", 0, 0.5, 0], ["O", "4i", 0.0795, 0, 0.8974], ["O", "4i", 0.2055, 0, 0.5572], ["O", "4i", 0.3665, 0, 0.2968]], "relaxed_in": "r²SCAN", "starting_structure": "a calculated one from the Alexandria database"}, "ground_state": {"method": "r²SCAN", "program": "dft", "energy_above_hull_meV_per_atom": 0, "magnetic_order": "antiferromagnetic"}, "notes_on_the_results": {"notes": ["Electrons: 0.44 mₑ along b, 4.59 along a and 260 normal to the ab plane, with a harmonic mean of 1.20. Their density-of-states mass, with all bands and valleys, is 3.72 mₑ. At the edge's own wavevector, the next band of its spin lies 2.61 eV higher. Among the states within 0.1 eV of the edge, that vertical distance falls to about 2.19 eV.", "Holes: 0.24 mₑ along b, 4.06 at 3° from a and 59 at 3° from the normal to the ab plane, with a harmonic mean of 0.67. Their density-of-states mass, with all bands and valleys, is 2.39 mₑ. At the edge's own wavevector, the next band of its spin lies 0.80 eV lower. Among the states within 0.1 eV of the edge, that vertical distance falls to about 0.70 eV.", "The gap of these bands, 0.96 eV, is well under HSE06's, 3.04, but HSE06 can overstate the gaps of such compounds, so either may be the nearer.", "The magnetic cell is twice as large as the crystal's primitive cell. That folds the bands, so the next band can be the same one, brought from another wavevector.", "The remaining notes are on the crystal's structure and ground state.", "Without a U, the gap in r²SCAN of a compound with moments on an open d shell can be several times too narrow."]}, "run_times": {"this_property": ["r²SCAN single point with band energies, 5 runs (24 atoms, 100 k-points, spin-polarised): from 1.8 min (bands at 264 k-points) to 4.9 min (bands at 320 k-points) on 16 vCPUs, summing to 18 min.", "BoltzTraP2, band interpolation and Boltzmann transport (24 atoms, 4 bands, 598 irreducible k-points): 7 s on 4 vCPUs (Intel Xeon).", "Together these used 4.7 vCPU-hours."]}}